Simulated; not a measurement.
{"material": "amorphous La₂Si₂O₇", "defect": "Hf in place of La", "method": "These results are calculated by density functional theory, in the hybrid HSE06 unless a key names another functional. The film is modelled by 6 periodic cells, with no surface, which were chosen from 8 for a low energy, a wide gap and few dangling bonds. First the learned potential PET-MAD-S 1.6 quenched them from the melt at about 70 K/ps, with springs to keep hot anions from pairing. r²SCAN then aged each by keeping whichever of over 100 local disturbances lowered it, and r²SCAN+rVV10 relaxed it to zero stress. Plain r²SCAN then relaxed its atoms once more. Each site is a random La atom of a cell. The film only relaxes about the defect, and isn't melted or annealed with it, so an impurity that was there during growth may be bonded otherwise. Our plane-wave PAW DFT code relaxed each charge at fixed volume and spin, first in r²SCAN (500 eV) from distorted starts and from the neighbouring charges' structures, and then in HSE06 (450 eV) from the best of those, at Γ. Spin–orbit coupling and zero-point motion are left out. Charged cells have Kumagai and Oba's correction, and vertical levels that of Gake et al., both in our own code, with the film's dielectric constants from perturbation theory in r²SCAN, at Γ in one to three of its cells.", "known_error": "In our tests, mostly on vacancies, H and main-group guests in oxides and nitrides, a site's thermodynamic level in HSE06 moved by 0.05 eV in VASP at the same structures (root mean square), by 0.2 in a cell four times as large, and by 0.2 with 60% more starts, which moved a mean of six sites by 0.1. Most hardly moved, and a few by 1 eV or more. Those starts moved HSE06's vertical levels by 0.4 eV, and formation energies in both HSE06 and r²SCAN by 0.2, apart from two sites in Si₃N₄. Where we compared them, HSE06's gaps of such cells lay from about 1.5 eV under measured ones (SiO₂ and AlN) to about 1 over (Nb₂O₅), so whether a level near an edge is in a real film's gap isn't settled.", "check_against_measurements": "In HSE06, eleven vertical levels in amorphous oxides were 0.9 eV from measured absorption, photoemission and detrapping energies (root mean square), which misses our bar of 0.6, though an absorption also has the attraction that these leave out. The error in a change was 1.2 eV, against 2.1 for predicting none. HSE06's thermodynamic levels in two silicate glasses failed against redox potentials in melts: under 80% of pairs were in order, and changes were worse than predicting none. A melt compensates each charge and these cells don't, and the errors follow the defect's charge, by about 1 eV for each unit.", "definitions": "A level is the Fermi level at which two relaxed charges are equal in energy, whatever barrier lies between them. A vertical level keeps the atoms of its first charge, and has no attraction between electron and hole. Each method's edges are its own highest filled and lowest empty levels of the same cell with nothing added. They can be tail states, and they and the film's own traps can lie on the miscoordinated atoms that a fast quench leaves. U is the level at which a charge gains an electron less that at which it loses one. It is given only at sites where every carrier is on or beside the defect, and the spin on the Hf changes in both steps with no bond between anions made or broken, so its mean needn't be the difference of the mean levels. A carrier counts as spread if under about half of it lies in a sphere of 15 atoms' volume. So small a cell can't hold a shallow, hydrogen-like state. A state with no unpaired electron is spin-restricted. Each method has its own state of each charge, which is the lowest that it found, except that one with a spread carrier has to be 0.7 eV lower to count, and one with a carrier trapped elsewhere 0.5 eV. Charges that weren't tried can be lower, as the film itself can trap further carriers. A bond is any contact within 0.45 Å of the covalent radii's sum that no third atom bridges at over 80°. Formation energies have the Fermi level at the method's own valence edge, and exchange atoms with hcp Hf and double hcp La. They leave out what the glass itself gained, where undoing the defect shows a gain. If the Hf held all the change, its formal valence would be the charge plus 3. An atom's spin or share is that in its Voronoi cell.", "charges_tried": ["+1", "0", "−1"], "site": "4 of 6", "place_angstrom": [2.31, 8.51, 5.87], "bonds_of_the_La_that_was_there_in_r2scan": "O at 2.25, O at 2.31, O at 2.33, O at 2.42, O at 2.65, O at 2.85, O at 2.86, O at 3.06 Å", "the_host_cells_atoms_by_number_of_bonds_in_r2scan": {"La": {"7": 9, "8": 11}, "O": {"2": 6, "3": 37, "4": 27}, "Si": {"4": 20}}, "structure_before_relaxing_made_from_the_r2scan_host": {"lattice_angstrom": [[11.594, 0.433, 0.045], [0.423, 11.785, 0.27], [0.039, 0.266, 11.547]], "positions_angstrom": {"La1": [11.69, 1.93, 10.13], "La2": [5.4, 6.69, 3.81], "La3": [5.54, 3.78, 9.03], "La4": [1.68, 7.11, 2.46], "La5": [2.42, 5.55, 10.55], "La6": [10.77, 10.12, 4.49], "La7": [8.14, 5.8, 6.64], "La8": [7.86, 1.91, 0.59], "La9": [6.94, 9.87, 1.71], "La10": [8.22, 9.17, 9.61], "La11": [11.23, 7.42, 8.13], "La12": [4.3, 11.31, -0.35], "La13": [8.88, 5.69, 10.52], "La14": [5.72, 9.76, 6.34], "La15": [11.24, 1.86, 6.17], "La16": [9.52, 6.13, 2.95], "La17": [7.69, 0.69, 6.08], "La18": [2.5, 3.75, 3.77], "La19": [3.79, 1.37, 6.9], "O20": [11.83, 5.57, 4.06], "O21": [1.17, 5.06, 8.59], "O22": [5.04, 6.18, 0.65], "O23": [7.42, 1.89, 9.53], "O24": [5.51, 12.78, 9.32], "O25": [6.96, 2.61, 4.5], "O26": [6.04, 2.8, 6.89], "O27": [5.96, 5.86, 8.06], "O28": [0.39, 9.15, 11.38], "O29": [3.55, 8.46, 3.29], "O30": [6.94, 7.68, 5.48], "O31": [5.33, 1.5, 0.43], "O32": [8.02, 8.3, 3.1], "O33": [1.81, 0.94, 11.66], "O34": [9.4, 1.95, 4.73], "O35": [0.67, 3.67, 10.91], "O36": [2.05, 1.39, 5.09], "O37": [5.17, 3.83, 1.8], "O38": [0.91, 8.43, 4.11], "O39": [6.08, 4.99, 5.26], "O40": [8.93, 7.01, 8.53], "O41": [1.37, 4.0, 6.07], "O42": [10.89, 7.77, 1.8], "O43": [10.59, 5.49, 6.58], "O44": [0.71, 11.15, 8.43], "O45": [10.34, 11.55, 6.72], "O46": [8.82, 4.54, 4.57], "O47": [3.11, 2.29, 1.72], "O48": [8.54, 3.02, 2.39], "O49": [0.53, 2.5, 1.81], "O50": [6.31, 8.57, 8.31], "O51": [4.29, 7.69, 7.0], "O52": [1.46, 4.9, 1.29], "O53": [5.73, 9.53, 3.85], "O54": [9.49, 2.04, 7.83], "O55": [4.49, 10.74, 1.95], "O56": [4.0, 3.8, 10.99], "O57": [3.32, 5.77, 3.69], "O58": [3.26, 3.56, 8.01], "O59": [9.45, 9.68, 0.51], "O60": [6.91, 4.52, 11.41], "O61": [11.02, 10.83, 2.35], "O62": [8.01, 4.22, 8.55], "O63": [0.96, 11.17, 5.2], "O64": [8.16, 10.04, 5.28], "O65": [7.0, 11.34, 10.95], "O66": [2.44, 0.51, 9.03], "O67": [9.53, 3.19, 10.31], "O68": [7.12, 7.39, 10.9], "O69": [3.52, 10.73, 4.56], "O70": [10.12, 7.74, 10.82], "O71": [5.87, 11.94, 6.24], "O72": [5.31, 8.88, 0.04], "O73": [7.66, 11.35, 8.43], "O74": [1.63, 0.33, 2.7], "O75": [1.45, 7.59, 9.46], "O76": [4.32, 2.97, 4.97], "O77": [2.56, 7.76, 11.76], "O78": [3.18, 10.48, 7.41], "O79": [0.26, 9.03, 6.87], "O80": [9.88, 0.77, 11.46], "O81": [1.09, 6.57, 6.18], "O82": [2.54, 9.91, 10.04], "O83": [10.27, 9.83, 8.85], "O84": [8.49, 11.58, 1.96], "O85": [7.05, 5.7, 2.22], "O86": [4.61, 7.21, 9.77], "O87": [10.37, 4.9, 1.03], "O88": [0.79, 2.45, 7.99], "O89": [9.53, 7.72, 5.08], "Si90": [0.27, 3.86, 0.87], "Si91": [10.62, 8.49, 0.39], "Si92": [7.01, 12.23, 9.6], "Si93": [9.93, 11.14, 1.26], "Si94": [1.67, 3.8, 7.73], "Si95": [8.14, 8.49, 4.73], "Si96": [11.13, 10.62, 7.77], "Si97": [1.75, 8.6, 10.66], "Si98": [2.35, 10.9, 8.71], "Si99": [4.25, 9.9, 3.3], "Si100": [8.48, 3.08, 3.99], "Si101": [5.8, 3.42, 5.39], "Si102": [5.27, 7.3, 8.23], "Si103": [6.13, 5.0, 1.11], "Si104": [5.52, 7.63, 11.11], "Si105": [1.83, 0.02, 4.26], "Si106": [8.7, 2.83, 8.96], "Si107": [11.91, 5.7, 5.68], "Si108": [1.73, 1.4, 1.53], "Si109": [4.41, 2.76, 0.8], "Hf110": [2.31, 8.51, 5.87]}}, "gap_in_hse06_ev": 5.71, "gap_in_r2scan_ev": 4.49, "levels": [{"charges": "+1/0", "above_valence_edge_in_hse06_ev": 4.64, "below_conduction_edge_in_hse06_ev": 1.07, "above_valence_edge_in_r2scan_ev": 3.75}, {"charges": "0/−1", "above_valence_edge_in_hse06_ev": 4.43, "below_conduction_edge_in_hse06_ev": 1.28, "above_valence_edge_in_r2scan_ev": 3.64}, {"charges": "+1/−1", "above_valence_edge_in_hse06_ev": 4.54, "below_conduction_edge_in_hse06_ev": 1.18, "above_valence_edge_in_r2scan_ev": 3.7}], "vertical_levels": [{"from_charge": "0", "to_charge": "+1", "above_valence_edge_in_hse06_ev": 3.22, "below_conduction_edge_in_hse06_ev": 2.49}, {"from_charge": "−1", "to_charge": "0", "above_valence_edge_in_hse06_ev": 1.58, "below_conduction_edge_in_hse06_ev": 4.13}], "u_by_charge_in_hse06_ev": {"0": -0.21}, "states_in_hse06": [{"charge": "+1", "unpaired_electrons": 0, "lowest_of_the_charges_tried_at_fermi_levels": "below 4.54 eV", "formation_energy_in_r2scan_ev": -2.38, "correction_included_in_hse06_ev": 0.13, "bonds_of_the_added_Hf": "O at 1.91, O at 1.97, O at 2.07, O at 2.07, O at 2.12, O at 2.85 Å", "other_minima": [{"uncorrected_energy_over_this_in_hse06_ev": 0.33, "unpaired_electrons": 0}], "unpaired_electrons_tried_in_either_method": [0], "starts": {"HSE06": 2, "r²SCAN": 8}, "largest_force_ev_per_angstrom": 0.012, "relaxed_positions_of_atoms_that_moved_over_0.15_angstrom": {"La1": [11.56, 1.99, 10.21], "La2": [5.64, 6.52, 3.68], "La4": [1.89, 7.25, 2.42], "La6": [11.22, 9.93, 4.52], "La10": [8.04, 9.21, 9.45], "La11": [11.1, 7.34, 8.33], "La14": [5.41, 9.64, 5.97], "La15": [11.27, 1.75, 6.28], "La17": [7.59, 0.48, 5.91], "O20": [11.88, 5.72, 4.17], "O21": [1.0, 4.96, 8.66], "O29": [2.79, 9.33, 2.19], "O32": [7.86, 8.17, 3.05], "O34": [9.36, 2.09, 5.04], "O38": [1.77, 8.42, 4.65], "O41": [1.23, 3.94, 6.14], "O42": [11.04, 7.88, 1.88], "O43": [10.49, 5.67, 6.58], "O45": [10.33, 11.39, 6.66], "O48": [8.65, 2.86, 2.54], "O50": [6.14, 8.61, 8.09], "O51": [4.08, 7.51, 7.0], "O53": [5.1, 8.92, 3.57], "O54": [9.79, 1.99, 8.23], "O55": [4.87, 10.96, 1.98], "O57": [3.45, 5.87, 3.53], "O60": [6.82, 4.55, 11.24], "O61": [10.89, 10.79, 2.51], "O64": [7.79, 10.11, 5.02], "O65": [6.93, 11.23, 10.83], "O66": [2.65, 0.27, 8.71], "O67": [9.45, 3.28, 10.5], "O68": [7.07, 7.54, 10.87], "O69": [3.58, 10.79, 4.4], "O70": [10.18, 7.65, 10.92], "O71": [5.76, 11.77, 6.3], "O72": [5.16, 8.93, 0.03], "O75": [1.54, 7.65, 9.24], "O77": [2.49, 7.57, 11.62], "O78": [2.89, 9.95, 7.34], "O81": [1.14, 6.45, 6.43], "O83": [10.19, 9.7, 8.8], "O85": [7.23, 5.64, 1.98], "O88": [0.91, 2.32, 8.06], "O89": [9.62, 8.08, 4.93], "Si98": [2.32, 10.7, 8.65], "Si99": [3.99, 9.99, 2.96], "Hf110": [2.17, 8.14, 6.5]}}, {"charge": "0", "unpaired_electrons": 1, "carriers": "on or beside the defect", "formation_energy_in_r2scan_ev": 1.38, "bonds_of_the_added_Hf": "O at 1.98, O at 2.01, O at 2.12, O at 2.13, O at 2.14 Å", "atoms_with_most_spin": [{"atom": "Hf110", "spin": 0.39}, {"atom": "La14", "spin": 0.22, "from_the_added_atom_angstrom": 3.3, "bonds": "O at 2.24, O at 2.49, O at 2.54, O at 2.56, O at 2.71, O at 2.71, O at 2.73, O at 3.03 Å"}], "unpaired_electrons_tried_in_either_method": [1], "starts": {"HSE06": 1, "r²SCAN": 9}, "largest_force_ev_per_angstrom": 0.01, "relaxed_positions_of_atoms_that_moved_over_0.15_angstrom": {"La2": [5.53, 6.6, 3.7], "La4": [1.77, 7.29, 2.45], "La6": [11.01, 9.97, 4.57], "La10": [8.07, 9.19, 9.46], "La11": [11.17, 7.35, 8.26], "La14": [5.27, 9.55, 6.05], "La17": [7.56, 0.43, 5.89], "O22": [5.13, 6.26, 0.76], "O29": [2.89, 9.26, 2.22], "O32": [7.87, 8.15, 3.05], "O33": [1.88, 1.06, 11.56], "O34": [9.34, 2.0, 5.0], "O38": [1.39, 8.41, 4.5], "O48": [8.67, 2.89, 2.54], "O50": [6.11, 8.58, 8.18], "O51": [4.0, 7.44, 7.17], "O53": [5.26, 9.07, 3.53], "O54": [9.83, 2.01, 8.21], "O55": [4.85, 11.02, 1.93], "O57": [3.38, 5.89, 3.55], "O61": [10.9, 10.77, 2.49], "O63": [0.93, 11.27, 5.1], "O64": [8.04, 10.11, 4.97], "O66": [2.7, 0.22, 8.69], "O67": [9.47, 3.29, 10.48], "O69": [3.56, 10.82, 4.37], "O71": [5.74, 11.72, 6.28], "O77": [2.53, 7.6, 11.69], "O78": [2.88, 9.93, 7.33], "O81": [1.2, 6.46, 6.34], "O85": [7.21, 5.59, 2.13], "O88": [0.95, 2.32, 8.04], "O89": [9.54, 7.87, 5.0], "Si98": [2.33, 10.67, 8.64], "Si99": [4.04, 10.03, 2.95], "Hf110": [2.22, 8.18, 6.29]}}, {"charge": "−1", "unpaired_electrons": 0, "carriers": "on or beside the defect", "lowest_of_the_charges_tried_at_fermi_levels": "above 4.54 eV", "formation_energy_in_r2scan_ev": 5.02, "correction_included_in_hse06_ev": 0.12, "bonds_of_the_added_Hf": "O at 1.96, O at 2.01, O at 2.15, O at 2.15, O at 2.25, Si at 3.01 Å", "other_minima": [{"uncorrected_energy_over_this_in_hse06_ev": 0.91, "unpaired_electrons": 2, "carriers": "some trapped elsewhere in the film"}], "unpaired_electrons_tried_in_either_method": [0, 2], "starts": {"HSE06": 2, "r²SCAN": 21}, "largest_force_ev_per_angstrom": 0.037, "relaxed_positions_of_atoms_that_moved_over_0.15_angstrom": {"La6": [11.02, 9.87, 4.59], "La10": [7.98, 9.13, 9.4], "La11": [11.09, 7.29, 8.31], "La12": [4.32, 11.22, -0.48], "La13": [8.84, 5.74, 10.66], "La14": [5.29, 9.57, 6.05], "La15": [11.29, 1.65, 6.27], "La17": [7.57, 0.41, 5.87], "O20": [11.93, 5.68, 4.15], "O22": [5.25, 6.31, 0.99], "O29": [3.0, 9.07, 2.38], "O31": [5.46, 1.61, 0.33], "O32": [7.9, 8.18, 3.04], "O33": [1.9, 1.03, 11.51], "O34": [9.35, 1.95, 5.05], "O38": [1.26, 8.17, 4.57], "O40": [8.77, 7.01, 8.6], "O43": [10.64, 5.7, 6.57], "O44": [0.73, 10.93, 8.39], "O45": [10.36, 11.33, 6.69], "O48": [8.73, 2.84, 2.59], "O50": [5.82, 8.48, 8.19], "O51": [3.51, 6.97, 7.78], "O53": [5.44, 9.26, 3.49], "O54": [9.84, 1.97, 8.23], "O55": [4.74, 11.03, 1.83], "O57": [3.32, 5.71, 3.43], "O61": [10.88, 10.79, 2.54], "O64": [8.06, 10.09, 5.02], "O65": [6.91, 11.21, 10.79], "O66": [2.75, 0.05, 8.52], "O67": [9.45, 3.27, 10.48], "O68": [7.16, 7.56, 11.01], "O69": [3.58, 10.83, 4.35], "O71": [5.75, 11.78, 6.24], "O75": [1.27, 7.55, 9.53], "O77": [2.54, 7.6, 11.7], "O78": [2.87, 9.66, 7.29], "O79": [0.3, 8.76, 6.96], "O80": [9.95, 0.8, 11.61], "O81": [3.92, 7.88, 5.28], "O83": [10.16, 9.68, 8.81], "O85": [7.37, 5.5, 2.18], "O86": [4.71, 6.93, 10.06], "O88": [0.96, 2.33, 7.99], "Si96": [11.12, 10.4, 7.77], "Si98": [2.35, 10.5, 8.55], "Si99": [4.1, 10.04, 2.95], "Si100": [8.52, 3.03, 4.15], "Si102": [4.98, 7.08, 8.4], "Si104": [5.55, 7.63, 11.28], "Si107": [12.07, 5.92, 5.79], "Hf110": [2.24, 7.86, 6.29]}}]}